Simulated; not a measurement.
{"formula": "YPO4", "space_group": "I4_1/amd", "property": "point defect", "of": {"defect": "Cl on O's site"}, "method": {"name": "HSE06 supercell at one k-point, with the atoms held where r²SCAN left them after a search in PBEsol, and corrected for its size", "program": "VASP 6.6.1, with our DFT code for the band gap and the permittivities, and pydefect 0.10.1 for the correction", "known_error": "Twenty donors' levels were 0.13 eV from measured ones on average, but the eight deeper than 0.1 eV were 0.3 off and the worst 1.2."}, "notes": ["Charges from +1 to −1 were calculated, in a supercell of 72 atoms whose images lie 9.8 Å apart. There, at one mean-value k-point, away from Γ, VASP relaxed twelve defect structures with PBEsol, and then, with r²SCAN, the best at each charge that the defect held. A relaxation stops, often at its first step in the second functional, once it is predicted to gain under 4 meV more in the first or 8 meV in the second, and that gain is counted. One that runs out of steps may have up to 50 meV left. The size correction (after Kumagai and Oba) uses a static permittivity of 8.2 to 9.3 by axis.", "Only the nearest neighbours are listed, so longer bonds may be left out.", "The remaining notes are on the crystal's structure and ground state.", "The gap in r²SCAN is typically 20 to 30% too narrow, by our tests."], "caution": "Some of these results are doubtful; see the notes after them.", "values": {"host_band_gap_eV": 7.82, "stable_charges": [1, -1], "transition_levels": [{"charges": "+1/-1", "above_valence_band_eV": 4.53, "below_conduction_band_eV": 3.3}]}, "structure": {"origin_choice": 2, "cell": {"a": 6.904, "c": 6.026}, "sites": [["Y", "4a", 0, 0.75, 0.125], ["P", "4b", 0, 0.25, 0.375], ["O", "16h", 0, 0.0754, 0.2157]], "relaxed_in": "r²SCAN", "starting_structure": "a measured one from the Crystallography Open Database"}, "ground_state": {"method": "r²SCAN", "program": "our DFT code", "energy_above_hull_meV_per_atom": 0, "magnetic_order": "none"}, "notes_on_the_results": {"notes": ["VASP then ran HSE06 on three of the defect's structures and on the perfect cell, with the atoms held. Those are the states that were stable in r²SCAN or might become so, and the hybrid hasn't tested any other charge. The valence-band top is the perfect cell's highest level, moved by r²SCAN's step from its k-point to the true top, and the gap of 7.8 eV is HSE06's by our DFT code.", "As the Fermi level rises through the gap, the defect's charge goes from +1 to −1. (+1/−1) lies 4.53 eV above the valence-band top and 3.30 eV below the conduction-band bottom. It takes more than one electron at once (negative U), and there the charge 0 lies 0.49 eV higher.", "Counting from the valence-band top, the study from r²SCAN's energies, in the same gap, has (+1/−1) at 4.50 eV.", "At a charge of +1, it has 1 P at 2.03 Å and 2 Y at 2.58 to 2.69 Å, where O had 1 P at 1.54 Å and 2 Y at 2.31 to 2.38 Å, and lies 0.3 Å off the site. At a charge of −1, it has 2 Y at 2.50 to 2.59 Å, 6 O at 2.74 to 2.95 Å and 1 P at 2.88 Å, where O had 1 P at 1.54 Å, 2 Y at 2.31 to 2.38 Å and 6 O at 2.41 to 2.96 Å, and one P atom has moved 1.3 Å away from the defect's site.", "HSE06 often makes so wide a gap too narrow, by a few tenths of an eV or, in the widest, by over 2 eV, so levels may lie further from one edge or both than is given, and one just inside the true gap may be missed.", "The remaining notes are on the crystal's structure and ground state.", "Learned potentials relaxed some other structures of this formula and put them higher, and DFT didn't calculate them, so one may still be lower."]}, "run_times": {"this_property": ["Our DFT code, r²SCAN single point (12 atoms, 4×4×4 k-mesh): 6 s on 4 vCPUs (AMD EPYC).", "Our DFT code, HSE06 single point with band energies (12 atoms, 32 k-points, bands at 3 k-points): 19 s on 16 vCPUs (AMD EPYC).", "Our DFT code, r²SCAN single point with band energies (12 atoms, 5×5×5 k-mesh, bands at 4 k-points): 7 s on 4 vCPUs (AMD EPYC).", "Our DFT code, r²SCAN DFPT Γ-point phonons, permittivity and Born charges with their ground state (12 atoms, 4×4×4 k-mesh, further k-points of its own for the field's response): 24 s on 16 vCPUs (Intel Xeon).", "pydefect, finite-size charge corrections, 12 runs: 2 to 3 s each on 4 vCPUs (AMD EPYC), summing to 28 s.", "Its runs, timed or not, include those on the perfect crystal, and the semilocal search for the defect's structures."]}}